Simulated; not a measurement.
{"formula": "MnNiAs", "space_group": "F-43m", "property": "magnetic ground state among collinear orders", "method": {"name": "r²SCAN", "program": "dft", "known_error": "On metals of V to Ni other than oxides and halides in our tests, it told rightly whether a magnet has a net moment or is an antiferromagnet in 82 of 96, made strong magnets' net moments 14% too large on average, and gave moments to 13 of 22 that have no magnetic order. Its competing phases and elements may have used any of our builds. Put on one zero, their energies agreed within 0.13 meV per atom in nine of ten, but about one magnetic run in fifty ended in another state."}, "notes": ["The moments are spins alone, and a site's is that within a sphere whose radius is about 0.4 of its atom's shortest bond.", "The polarisation is averaged over about 0.1 eV.", "Moments that are too large can reverse the polarisation's sign, as they do in iron.", "In our tests r²SCAN made most magnetic metals' net moments too large, a few by over half. A weak moment can be several times too large, and even a large one may not be real.", "r²SCAN's large moments on Mn made several metals' volumes over 5% too large in our tests."], "caution": "Some of these results are doubtful; see the notes after them.", "structure": {"cell": {"a": 5.607}, "sites": [["Mn", "4a", 0, 0, 0], ["Ni", "4c", 0.25, 0.25, 0.25], ["As", "4b", 0.5, 0.5, 0.5]], "relaxed_in": "r²SCAN", "starting_structure": "a calculated one from the Open Quantum Materials Database"}, "values": {"magnetic_order": "ferromagnetic", "kind_of_order_is_decided_in_this_method": true, "net_moment_μB_per_formula_unit": 4.01, "magnetisation_T": 1.06, "site_moments_μB": {"Mn": 3.74, "Ni": 0.2, "As": -0.07}, "spin_polarisation_at_fermi_level_percent": 81, "list_of_orders": [{"order": "parallel spins", "energy_meV_per_magnetic_atom": 0}, {"order": "spins opposed in 1/4 of the Mn–Mn pairs at 3.97 Å and half at 5.61 Å", "energy_meV_per_magnetic_atom": 92}, {"order": "spins opposed in 2/3 of the Mn–Mn pairs at 3.97 Å and none at 5.61 Å", "energy_meV_per_magnetic_atom": 193}, {"order": "spins opposed in 2/3 of the Mn–Mn pairs at 3.97 Å and 1/3 at 5.61 Å", "energy_meV_per_magnetic_atom": 212}]}, "ground_state": {"method": "r²SCAN", "program": "dft", "energy_above_hull_meV_per_atom": 0}, "notes_on_the_results": {"notes": ["By their coarse meshes of k-points, the list's energies can be several meV off.", "This is the lowest state found from five collinear starts. The list's distances and energies, per Mn, are from rougher runs with fewer k-points, on the structure relaxed from parallel spins. With the two compared states relaxed and with the full k-points, the best other state of short period (spins opposed in 2/3 of the pairs at 3.97 Å and none at 5.61 Å) lies 189 meV per Mn higher. An order that turns over less often, as with two layers up and two down, or unevenly, as with one spin in four, lies closer to parallel spins, at +92 meV per Mn in the rougher runs, but isn't counted as the best other state. The list leaves out further states, from +219 up.", "It isn't a half-metal: the minority spin has a gap of 0.76 eV, but the Fermi level lies 0.08 eV below it."]}}